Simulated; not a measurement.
{"formula": "Y4Mg3Bi", "space_group": "R-3m", "property": "Bader charges", "method": {"name": "r²SCAN, with Bader's analysis of the density", "program": "our DFT code", "known_error": "In our tests on over 100 crystals, our DFT code's and VASP's mean charges of an element differed by 0.01 e in the median, and by about 0.3 e at most, in perchlorates, where our DFT code's match a calculation with all the electrons."}, "notes": ["Sites are numbered by element in the order of the structure's list, and are given only where an element's atoms differ by 0.05 e or more.", "A Bader charge is not an oxidation state: in a salt it's usually smaller, and in an alloy it also counts how the atoms share the space.", "Our own script averages the atoms' charges, and gives any maximum of the density on a bond between two like atoms of a non-metal or metalloid to those atoms.", "Electrons between the atoms, as in an electride, count as an atom's unless the density has a maximum there.", "The values leave out spin–orbit coupling."], "structure": {"cell": {"a": 5.378, "c": 26.33}, "sites": [["Y", "6c", 0, 0, 0.1245], ["Y", "6c", 0, 0, 0.3751], ["Mg", "3a", 0, 0, 0], ["Mg", "6c", 0, 0, 0.2557], ["Bi", "3b", 0, 0, 0.5]], "relaxed_in": "r²SCAN", "starting_structure": "a calculated one from the Alexandria database"}, "values": {"mean_charges_e": {"Y": 1.07, "Mg": -0.73, "Bi": -2.1}, "charges_of_unlike_sites_e": {"Y1": 1.11, "Y2": 1.03, "Mg1": 0.04, "Mg2": -1.11}, "mean_basin_volumes_Å3": {"Y": 22.5, "Mg": 28.2, "Bi": 45.3}}, "ground_state": {"method": "r²SCAN", "program": "our DFT code", "energy_above_hull_meV_per_atom": 80, "magnetic_order": "none"}, "run_times": {"this_property": ["Our DFT code, r²SCAN single point with Bader charges (8 atoms, 500 k-points): 18 s on 4 vCPUs (AMD EPYC)."]}}